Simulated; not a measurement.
{"formula": "Li2CaRuF8", "space_group": "Cmmm", "property": "relaxed structure and formation energy", "method": {"name": "r²SCAN", "program": "dft", "known_error": "On oxides and halides in our tests, it missed measured formation enthalpies by 0.07 eV per atom and volumes by 1% on average. Its competing phases and elements may have used any of our builds. Put on one zero, their energies agreed within 0.13 meV per atom in nine of ten, but about one magnetic run in fifty ended in another state."}, "notes": ["A learned potential took the relaxation's first steps, and DFT finished it. No distortion of lower symmetry was looked for, except any that an order of spins or orbitals brings, so the crystal may be unstable against one.", "The hull is built from a list of measured and predicted phases of these elements, in the same method. Most of those were relaxed by a learned potential and then loosely by DFT, which in a few left the potential's cell as it was.", "In our tests the cohesive energies of 22 transition metals missed by 0.4 eV per atom on average, and a compound carries its elements' errors in proportion.", "A label such as F1 counts that element's sites, in the structure's order.", "The formation energy is relative to bcc Li, fcc Ca, hcp Ru and F₂ molecules.", "Our list of phases has no other structure of this formula, so none was compared.", "Its gap is called direct or indirect in the zone of the magnetic cell, which is twice as large as the crystal's primitive cell and folds its bands.", "The calculation leaves out spin–orbit coupling, which is strong on Ru, and can change or remove the moments, and with them the order and any gap.", "r²SCAN can choose the wrong magnetic order, or give one to a crystal that really has none."], "caution": "Some of these results are doubtful; see the notes after them.", "structure": {"cell": {"a": 6.351, "b": 6.893, "c": 6.761}, "sites": [["Li", "4k", 0, 0, 0.2076], ["Ca", "2b", 0.5, 0, 0], ["Ru", "2c", 0.5, 0, 0.5], ["F", "4i", 0, 0.1844, 0], ["F", "4j", 0, 0.2293, 0.5], ["F", "8o", 0.2947, 0, 0.283]], "relaxed_in": "r²SCAN", "before_relaxation": {"source": "a calculated one from the Alexandria database", "space_group": "Cmmm", "cell": {"a": 6.535, "b": 7.012, "c": 6.83}, "sites": [["Li", "4k", 0, 0, 0.2089], ["Ca", "2b", 0.5, 0, 0], ["Ru", "2c", 0.5, 0, 0.5], ["F", "4i", 0, 0.1866, 0], ["F", "4j", 0, 0.2302, 0.5], ["F", "8o", 0.2963, 0, 0.2825]]}}, "values": {"formation_energy_eV_per_atom": -2.922, "energy_above_hull_meV_per_atom": 68, "cohesive_energy_eV_per_atom": 4.47, "band_gap_eV": 1.12, "gap_is_direct": true, "least_direct_gap_eV": 1.12, "density_g_per_cm3": 3.44, "volume_Å3_per_atom": 12.33, "magnetic_order": "antiferromagnetic", "kind_of_order_is_decided_in_this_method": true, "net_moment_μB_per_formula_unit": 0.0, "dimensions_of_bonding": 3, "is_polar": false, "nearest_neighbours_Å": {"Ru–F": 1.87, "Li–F": 1.89, "Ca–F": 2.18}, "neighbours": {"Li": "6 F (2 at 1.89, 2 at 1.94 and 2 at 2.53 Å) [LiF₆ octahedron, uneven bonds, angles 77 to 101°]", "Ca": "6 F (2 at 2.18 and 4 at 2.32 Å) [CaF₆ octahedron, angles 69 to 111°]", "Ru": "6 F (2 at 1.87 and 4 at 1.96 Å) [RuF₆ octahedron, angles 83 to 97°]", "F1": "2 Li at 1.89 Å (96° apart) and 1 Ca at 2.18 Å", "F2": "1 Ru at 1.87 Å and 2 Li at 2.53 Å", "F3": "1 Li at 1.94 Å, 1 Ru at 1.96 Å and 1 Ca at 2.32 Å"}, "shortest_distances_of_other_pairs_Å": {"Li–Li": 2.81, "Ca–Ru": 3.38, "Li–Ca": 3.47, "Li–Ru": 3.74}, "lowest_mixture_of_other_formulas": [{"formula": "Li2RuF6", "space_group": "P4_2/mnm", "share_of_atoms": 0.75, "formation_energy_eV_per_atom": -2.573, "structure_is_from": "the Materials Project"}, {"formula": "CaF2", "space_group": "Fm-3m", "share_of_atoms": 0.25, "formation_energy_eV_per_atom": -4.245, "structure_is_from": "the Materials Project"}], "energy_above_that_mixture_meV_per_atom": 68}, "notes_on_the_results": {"notes": ["The lowest orders that were compared lie within 1 meV per magnetic atom of each other, so in this method the crystal would order only below about 10 K, if at all, unless other pairs of spins couple more strongly.", "Through its 6 F, Li shares edges with 2 Li, and corners with 4 Ca and 4 Ru. Through its 6 F, Ca shares edges with 2 Ru, and corners with 8 Li. Through its 6 F, Ru shares edges with 2 Ca, and corners with 8 Li.", "Without a U, the gap in r²SCAN of a compound with moments on an open d shell can be several times too narrow."]}, "run_times": {"relaxation_and_ground_state": ["The learned potential PET-MAD, first guess at the structure, which DFT may not use (12 atoms): 12 s on 4 vCPUs (AMD EPYC).", "r²SCAN single point, 7 runs (12 atoms): from 10 s (144 k-points, light settings) to 31 s (256 k-points, spin-polarised) on 4 vCPUs (Intel Xeon), summing to 2.5 min.", "r²SCAN single point, 6 runs (24 atoms, spin-polarised): from 10 s to 25 s (both of those: 72 k-points, light settings) on 16 vCPUs (Intel Xeon), summing to 97 s.", "r²SCAN relaxation (12 atoms, 144 k-points, spin-polarised, 6 steps): 10 s on 16 vCPUs (Intel Xeon).", "r²SCAN single point with band energies, 2 runs (24 atoms, 128 k-points, spin-polarised): 30 s (bands at 36 k-points) and 31 s (bands at 60 k-points) on 16 vCPUs (Intel Xeon).", "Together these used 56 vCPU-minutes."]}}